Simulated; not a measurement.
{"formula": "RhIn", "space_group": "Pm-3m", "property": "orbital make-up of the electronic states", "method": {"name": "r²SCAN, with Löwdin's projections of the states", "program": "our DFT code", "known_error": "In our tests on 61 crystals, our DFT code and VASP agreed within 0.05 eV on a centre and 1 point on a share nine times in ten, but another choice of orbitals often changes a share by 10 to 60% of itself, and typically moves a centre by 0.1 eV, or by 0.3 for an early metal's d and 0.7 for a metal's p."}, "notes": ["Our DFT code projects the states on free atoms' orbitals, made orthogonal by Löwdin's method, and our own script averages over energy, so counts and shares are approximate.", "A shell's centre is the mean energy of the middle 80% of its filled states, over all its element's atoms, and its marks are the means around their 10% and 90% points. Its count includes its share of the bonds, so a formally empty shell has one too.", "Energies are from the Fermi level, and states are counted down to −12 eV, or −17 for In 5s and In 5p. A shell may have gaps between its marks, so its centre is a mean and needn't be a level. Weight in a distant band can pull a mark far out, and the centre too.", "Densities of states are of both spins, and are converged to about 5%, except beside narrow peaks and in dips. Those at the Fermi level are averaged over about 0.1 eV, so beside a steep edge they take in its tail.", "The rest of the states lies in shells that aren't named, such as most elements' outer s, or in no orbital, as between the atoms. Most metals' empty p shells aren't projected on, so their neighbours' counts and shares take in part of that weight.", "These states are calculated without spin–orbit coupling, which would split In 5p."], "values": {"filled_shells": {"Rh 4d": {"electrons_per_atom": 8.5, "centre_eV": -2.66, "lower_mark_eV": -4.7, "upper_mark_eV": -1.4}, "In 5s": {"electrons_per_atom": 0.9, "centre_eV": -7.16, "lower_mark_eV": -9.4, "upper_mark_eV": -4.7}, "In 5p": {"electrons_per_atom": 2.0, "centre_eV": -4.35, "lower_mark_eV": -8.0, "upper_mark_eV": -1.6}}, "states_at_the_fermi_level_per_eV_per_atom": 0.64, "mean_states_per_eV_per_atom_in_ranges_from_the_fermi_level": {"−1.5 to 0 eV": 0.35, "−0.3 to 0 eV": 0.3, "0 to 0.3 eV": 0.75, "0 to 1.5 eV": 0.45}, "shares_at_the_fermi_level_percent": {"Rh 4d": 72, "In 5p": 21, "In 5s": 2, "the rest": 6}, "states_at_the_fermi_level_per_eV_per_atom_of_its_element": {"Rh 4d": 0.92, "In 5s": 0.02, "In 5p": 0.27}}, "structure": {"cell": {"a": 3.204}, "sites": [["Rh", "1a", 0, 0, 0], ["In", "1b", 0.5, 0.5, 0.5]], "relaxed_in": "r²SCAN", "starting_structure": "a measured one from the Crystallography Open Database"}, "ground_state": {"method": "r²SCAN", "program": "our DFT code", "energy_above_hull_meV_per_atom": 0, "magnetic_order": "none"}, "notes_on_the_results": {"notes": ["Within 1.5 eV of the Fermi level the density of states, per eV and atom and averaged over about 0.1 eV, is highest (1.31) at the lower end of that range. Within 1.5 eV of the Fermi level it is lowest (0.18) at −0.45 eV."]}, "run_times": {"this_property": ["Our DFT code, r²SCAN single point with density of states (2 atoms, 11×11×11 k-mesh, 20×20×20 k-mesh for the density of states): 5 s on 4 vCPUs (Intel Xeon)."]}}